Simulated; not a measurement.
{"formula": "GaSn2Sb", "space_group": "I-42d", "property": "Mössbauer parameters", "of": {"nucleus": "119Sn"}, "method": {"name": "r²SCAN+rVV10", "program": "dft", "known_error": "In our tests its isomer shifts missed 27 measured ones by 0.12 mm/s on average, and its splittings were typically a quarter off, and too large for tin(II)."}, "notes": ["The parameters are for atoms at rest. Velocities are for the γ ray of 23.87 keV. The splitting has the sign of eQVzz, for the excited level's tabulated quadrupole moment Q of −132 mb (Stone, IAEA, INDC(NDS)-0833, 2021).", "The isomer shift is against CaSnO₃ or SnO₂, from the density at the nucleus by a straight line that is fitted to the measured shifts of 27 sites. How well it ranks similar crystals hasn't been tested.", "Spin–orbit coupling is left out, which can move the gradients at and beside Sn and Sb. In our tests it moved some heavy elements' by next to nothing, and Bi's in Bi₂Se₃ by over half."], "caution": "The crystal's structure or ground state is in some doubt; see the notes after the results.", "structure": {"cell": {"a": 6.331, "c": 12.716}, "sites": [["Ga", "4a", 0, 0, 0], ["Sn", "8d", 0.2192, 0.25, 0.125], ["Sb", "4b", 0, 0, 0.5]], "relaxed_in": "r²SCAN+rVV10", "starting_structure": "a calculated one from the Alexandria database"}, "values": {"sites": {"Sn": {"isomer_shift_mm_per_s": 2.11, "quadrupole_splitting_mm_per_s": 2.03, "Vzz_1e21_V_per_m2": -23.3, "asymmetry": 0.56, "Vzz_axis": "at 32° to its shortest bond (to Ga)"}}}, "ground_state": {"method": "r²SCAN+rVV10", "program": "dft", "energy_above_hull_meV_per_atom": 82, "magnetic_order": "none"}, "notes_on_the_results": {"notes": ["By Löwdin's projections, Sn's valence shell holds 1.35 s and 2.48 p electrons, of which the p orbital along the axis of Vzz holds 0.98 electrons, and the two across it 0.75 each on average. These counts move charge from anions to cations, so they compare only between sites with like neighbours, and to about 0.03 electron. In our tests such counts followed large changes of a gradient, but not always those of about 10%. In a few test crystals an s electron was worth about +3.6 mm/s of shift, and a p electron −0.4.", "The remaining notes are on the crystal's structure and ground state.", "The ground state's bands, in r²SCAN+rVV10, touch or overlap only slightly, and that functional can close a real gap."]}, "run_times": {"this_property": ["r²SCAN+rVV10 single point with electric field gradients, 2 runs (8 atoms): 20 s (800 k-points) and 28 s (1,600 k-points) on 16 vCPUs (AMD EPYC).", "r²SCAN+rVV10 single point (8 atoms, 392 k-points): 44 s on 4 vCPUs (AMD EPYC).", "Together these used 16 vCPU-minutes."]}}